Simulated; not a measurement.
{"formula": "Hf3ZrBN3", "space_group": "Pm-3m", "property": "orbital make-up of the electronic states", "method": {"name": "r²SCAN, with Löwdin's projections of the states", "program": "our DFT code", "known_error": "In our tests on 61 crystals, our DFT code and VASP agreed within 0.05 eV on a centre and 1 point on a share nine times in ten, but another choice of orbitals often changes a share by 10 to 60% of itself, and typically moves a centre by 0.1 eV, or by 0.3 for an early metal's d and 0.7 for a metal's p."}, "notes": ["Our DFT code projects the states on free atoms' orbitals, made orthogonal by Löwdin's method, and our own script averages over energy, so counts and shares are approximate.", "A shell's centre is the mean energy of the middle 80% of its filled states, over all its element's atoms, and its marks are the means around their 10% and 90% points. Its count includes its share of the bonds, so a formally empty shell has one too.", "What a shell has below the lowest energy that is counted, as in the 2s bands of N, O and F, is left out, so its count can be short.", "Energies are from the Fermi level, and states are counted down to −12 eV. A shell may have gaps between its marks, so its centre is a mean and needn't be a level. Weight in a distant band can pull a mark far out, and the centre too.", "Densities of states are of both spins, and are converged to about 5%, except beside narrow peaks and in dips. Those at the Fermi level are averaged over about 0.1 eV, so beside a steep edge they take in its tail.", "The rest of the states lies in shells that aren't named, such as most elements' outer s, or in no orbital, as between the atoms. Most metals' empty p shells aren't projected on, so their neighbours' counts and shares take in part of that weight.", "These states are calculated without spin–orbit coupling, which would split Hf 5d."], "structure": {"cell": {"a": 4.608}, "sites": [["Hf", "3c", 0, 0.5, 0.5], ["Zr", "1a", 0, 0, 0], ["B", "1b", 0.5, 0.5, 0.5], ["N", "3d", 0.5, 0, 0]], "relaxed_in": "r²SCAN", "starting_structure": "a calculated one, made by putting other elements into a structure from the Materials Project or the Crystallography Open Database and relaxing it with the learned potential PET-OMat"}, "values": {"filled_shells": {"Hf 5d": {"electrons_per_atom": 2.6, "centre_eV": -4.06, "lower_mark_eV": -7.1, "upper_mark_eV": -1.2}, "Zr 4d": {"electrons_per_atom": 2.4, "centre_eV": -4.36, "lower_mark_eV": -6.8, "upper_mark_eV": -0.5}, "B 2p": {"electrons_per_atom": 2.6, "centre_eV": -2.92, "lower_mark_eV": -5.3, "upper_mark_eV": -1.2}, "N 2p": {"electrons_per_atom": 4.1, "centre_eV": -5.16, "lower_mark_eV": -6.6, "upper_mark_eV": -3.5}}, "states_at_the_fermi_level_per_eV_per_atom": 0.26, "mean_states_per_eV_per_atom_in_ranges_from_the_fermi_level": {"−1.5 to 0 eV": 0.17, "−0.3 to 0 eV": 0.29, "0 to 0.3 eV": 0.25, "0 to 1.5 eV": 0.3}, "shares_at_the_fermi_level_percent": {"Hf 5d": 42, "Zr 4d": 27, "N 2p": 14, "B 2p": 13, "the rest": 4}, "states_at_the_fermi_level_per_eV_per_atom_of_its_element": {"Hf 5d": 0.29, "Zr 4d": 0.57, "B 2p": 0.28, "N 2p": 0.096}}, "ground_state": {"method": "r²SCAN", "program": "our DFT code", "energy_above_hull_meV_per_atom": 8, "magnetic_order": "none"}, "notes_on_the_results": {"notes": ["Within 1.5 eV of the Fermi level the density of states, per eV and atom and averaged over about 0.1 eV, is highest (0.39) at the upper end of that range. Within 1.5 eV of the Fermi level it is lowest (0.11) at −1.05 eV."]}, "run_times": {"this_property": ["Our DFT code, r²SCAN single point with density of states (8 atoms, 8×8×8 k-mesh, 14×14×14 k-mesh for the density of states): 22 s on 4 vCPUs (AMD EPYC)."]}}